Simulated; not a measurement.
{"formula": "Ga5P3Te3", "space_group": "Pmm2", "property": "vacancy", "of": {"defect": "Te vacancy", "charge": 0}, "method": {"name": "r²SCAN+rVV10 supercell, relaxed in a fixed cell", "program": "dft", "known_error": "In 25 pure metals the vacancy's energy was 0.3 eV from the measured one on average and up to 1.1 eV off; no alloy or metallic compound was checked, and of magnetic compounds only two oxides, whose O vacancies were 0.3 and 0.9 eV too high."}, "notes": ["An element's sites are numbered in the order in which the structure lists them.", "The values leave out spin–orbit coupling."], "caution": "The crystal's structure or ground state is in some doubt; see the notes after the results.", "structure": {"cell": {"a": 3.973, "b": 12.002, "c": 5.649}, "sites": [["Ga", "1a", 0, 0, 0], ["Ga", "2g", 0, 0.324, 0.0392], ["Ga", "2h", 0.5, 0.1524, 0.4984], ["P", "1c", 0.5, 0, 0.7608], ["P", "2g", 0, 0.1561, 0.2604], ["Te", "1b", 0, 0.5, 0.2984], ["Te", "2h", 0.5, 0.3396, 0.7377]], "relaxed_in": "r²SCAN+rVV10", "starting_structure": "a calculated one, made by putting other elements into a structure from the Materials Project or the Crystallography Open Database and relaxing it with the learned potential PET-OMat"}, "values": {"formation_energy_with_its_atom_put_in_its_element_eV": null, "element_as": null, "change_of_net_moment_muB": null}, "ground_state": {"method": "r²SCAN+rVV10", "program": "dft", "energy_above_hull_meV_per_atom": 39, "magnetic_order": "none"}, "notes_on_the_results": {"notes": ["Its energy isn't settled. It seems to shift the Fermi level of so small a supercell, which can make its energy far too high. In a supercell of 66 atoms that repeats every 11.3 Å, the calculation gave 1.67 eV for the vacancy on Te1, against trigonal Te (space group P3_121). A lone vacancy's energy in this crystal may be very different, so nothing here counts as a value. A learned potential (PET-OMat) gave DFT its first guess.", "The remaining notes are on the crystal's structure and ground state.", "The ground state's bands, in r²SCAN+rVV10, touch or overlap only slightly, and that functional can close a real gap."]}, "run_times": {"this_property": ["The learned potential PET-OMat, relaxations of a supercell with a vacancy (65 atoms, 2 defect positions): 60 s on 16 vCPUs (AMD EPYC).", "r²SCAN+rVV10 relaxation in a fixed cell, 5 runs (3×3×3 k-mesh): from 73 s (66 atoms, 5 steps) to 2.6 min (65 atoms, 7 steps) on 16 vCPUs, summing to 9.2 min.", "r²SCAN+rVV10 single point, 4 runs: from 19 s (11 atoms, 576 k-points) to 3.4 min (65 atoms, 96 k-points) on 16 vCPUs, summing to 5.3 min.", "r²SCAN+rVV10 single point (11 atoms, 162 k-points): 19 s on 4 vCPUs (AMD EPYC).", "Together these used 4.2 vCPU-hours.", "Its runs, timed or not, include those on the perfect crystal, but not any shared ones behind its element's energy."]}}